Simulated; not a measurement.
{"formula": "Y4Ni3Zn", "space_group": "Pmm2", "property": "plasma frequency and Fermi velocity", "method": {"name": "r²SCAN", "program": "The DFT code and BoltzTraP2 26.3.1", "known_error": "In our tests on 28 metals, its plasma frequencies missed the measured ones by 13% in the median and were mostly too high, most of all in the magnets Fe and FeSn, at 1.7 and 2.6 times the measured."}, "notes": ["BoltzTraP2 interpolated the bands from 560 irreducible k-points. The sums over the Fermi surface are at 300 K, without spin–orbit coupling. The plasma frequency is Drude's, unscreened. All electrons are taken to have one mean free path λ, which isn't calculated. Correlations that make electrons heavier are left out."], "values": {"plasma_frequency_eV": 3.28, "rms_fermi_velocity_1e5_m_per_s": 3.52, "resistivity_times_mean_free_path_1e-16_ohm_m2": 17.6, "lowest_plasma_frequency_eV": 2.04, "highest_plasma_frequency_eV": 3.78, "resistivity_times_mean_free_path_along_best_axis_1e-16_ohm_m2": 13.4, "resistivity_times_mean_free_path_along_worst_axis_1e-16_ohm_m2": 44.5}, "structure": {"cell": {"a": 3.762, "b": 4.32, "c": 10.242}, "sites": [["Y", "1a", 0, 0, 0], ["Y", "1b", 0, 0.5, 0.2935], ["Y", "1c", 0.5, 0, 0.5059], ["Y", "1d", 0.5, 0.5, 0.7726], ["Ni", "1a", 0, 0, 0.7091], ["Ni", "1b", 0, 0.5, 0.5716], ["Ni", "1c", 0.5, 0, 0.2108], ["Zn", "1d", 0.5, 0.5, 0.0751]], "relaxed_in": "r²SCAN", "starting_structure": "a calculated one from the Alexandria database"}, "ground_state": {"method": "r²SCAN", "program": "dft", "energy_above_hull_meV_per_atom": 16, "magnetic_order": "none"}, "notes_on_the_results": {"notes": ["The plasma frequency is 3.78 eV along b, 3.71 along a and 2.04 along c, with a root mean square of 3.28. On their own k-mesh, these sums have 0.69 states per eV and atom at the Fermi level.", "The resistivity times λ is 13.4 × 10⁻¹⁶ Ω m² along b, 13.7 along a and 44.5 along c, with a harmonic mean of 17.6."]}, "run_times": {"this_property": ["r²SCAN single point with band energies (8 atoms, 288 k-points, bands at 90 k-points): 44 s on 4 vCPUs (AMD EPYC).", "r²SCAN single point with band energies, 4 runs (8 atoms, 288 k-points): from 13 s (bands at 320 k-points) to 28 s (bands at 560 k-points) on 16 vCPUs, summing to 83 s.", "BoltzTraP2, band interpolation and Boltzmann transport, 3 runs (8 atoms, 7 bands): from 3 s (90 irreducible k-points) to 4 s (560 irreducible k-points) on 4 vCPUs (Intel Xeon), summing to 10 s.", "Together these used 26 vCPU-minutes."]}}